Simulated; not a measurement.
{"material": "amorphous SiO₂/largely crystalline HfO₂ with an oxide layer of 75% Eu and 25% La", "family": "dipole layers between amorphous silica and largely crystalline hafnia", "design": {"dopant": "Eu", "codopant": "La", "share": 25}, "added_cations_1e14_per_cm2": {"Eu": 5.44, "La": 1.81}, "method": "Learned potentials made this structure. NEP89 quenched the two films, and PET-MAD relaxed them, and then, with every mass set to 25 u, melted the middle of the stack at 5000 K, held it at 3200 K for 4.5 ps, cooled it to 1400 K in 9 ps and then to 100 K, and relaxed it. r²SCAN in VASP at 420 eV (PAW, Γ point, dipole correction) then relaxed it for up to 12 steps, towards 0.12 eV/Å. Atoms tagged 0 stayed where the potentials put them, and those tagged 2 moved as one body. A threshold shift is the vacuum step of a blank, which is the same stack with a layer of HfO₂, less this stack's. The learned potential is poor for open 4f shells, so it melted Y in place of Eu, and only the DFT relaxation tells the two apart. There Eu is trivalent, with its 4f electrons held in the core, so their levels are left out of the gap. Our DFT code has no PAW file of Eu, Gd or Yb with 4f in the core, so VASP calculated these cells. The undoped ones are our DFT code's.", "check_against_measurements": "This method missed its check: for six elements, differences between mean shifts were 0.32 V off, where 0.25 was allowed and predicting no change gives 0.44. That supports a large change's direction, and not its size. The other quantities are unchecked. No measured shift was compared for Eu.", "limits": "There is no silicon channel, gate metal or fixed charge, and the layer was put at the interface by hand. The potentials have no explicit long-range electrostatics. PET-MAD's energies favour large dipoles more than r²SCAN's do, so it probably exaggerates differences between layers. The slab's free faces can set its gap. The melt's height is fixed by an assumed volume for each oxide, which the added thickness mostly repeats.", "note": "This is one small glass. Its step scatters from glass to glass by 0.6 to 1.2 V, depending on the layer, so only the mean of many is a prediction. A state's shares are of its weight inside VASP's PAW spheres, and another division would give other shares.", "zero_of_the_shifts": "The blank only adds HfO₂ to HfO₂, which should shift nothing, yet its vacuum step lies 0.26 ± 0.05 V from that of the stack with no layer, for an unknown cause. So the zero of these shifts is unsure by about that much, and those from the blank were mostly more negative than the measured ones.", "threshold_shift_of_all_cells_V": {"mean": -0.453, "standard_error": 0.068, "cells": 128, "mean_from_the_stack_with_no_layer": -0.188}, "r2SCAN": {"vacuum_step_hafnia_less_silica_eV": -1.296, "slab_gap_eV": 3.54, "highest_filled_state_shares": {"O": 0.91, "Si": 0.0, "Hf": 0.03, "Eu": 0.04, "La": 0.02}, "lowest_empty_state_shares": {"O": 0.12, "Si": 0.0, "Hf": 0.86, "Eu": 0.01, "La": 0.01}, "threshold_shift_V": -0.558, "largest_force_left_eV_per_angstrom": 0.139, "dopants": {"Eu": {"effective_coordination_number": 5.22, "oxygen_bond_angstrom": 2.313, "share_of_its_oxygens_on_Si": 0.42, "share_of_its_oxygens_on_Hf": 0.58}, "La": {"effective_coordination_number": 4.79, "oxygen_bond_angstrom": 2.416, "share_of_its_oxygens_on_Si": 0.6, "share_of_its_oxygens_on_Hf": 0.6}}, "Si_O_Si_bridges": 40, "oxygens_on_one_Si": 16, "O_O_bonds": 0}, "structure_from_the_learned_potentials": {"cell_angstrom": [10.5, 10.5, 29.0], "elements": "O O O O O O O O O O Si O O Si O Si O Si Si Si O O Si O Si Si O O O O O O O O O Si Si Si Si O O O O Si Si Si Si O O O O O O Si O Si Si Si O Si Si O O O Si O O O O O O O Hf O O Hf O O O Hf Hf O Hf O Hf Hf Hf Hf O Hf O O Hf O O O Hf Hf Hf O O O O O O O O O O O O Hf Hf O Hf Hf O O O Hf O O Hf O O O O O Hf O O O O O O Hf O O Hf O O O O Hf O O O O Eu La O O Eu O O Eu O La Eu O O O Eu Eu", "tags": "00000010100110011001011100111000000101111111001101010010101110101011111111121122221111221121212211222221111222121122121111112121212212212211222211111111111111111111", "positions_angstrom": [[5.554, 1.892, 6.024], [6.562, 4.452, 5.516], [10.26, 9.547, 7.461], [0.335, 1.472, 8.58], [4.855, 10.169, 7.388], [3.696, 0.195, 5.048], [0.492, 4.003, 13.493], [0.95, 10.071, 5.134], [1.896, 7.676, 11.295], [6.982, 8.707, 7.489], [5.445, 3.518, 6.318], [7.377, 4.278, 11.934], [5.112, 7.713, 11.084], [2.313, 3.588, 5.951], [0.058, 5.784, 7.727], [4.856, 6.759, 9.723], [8.495, 1.208, 15.292], [0.138, 5.9, 6.112], [1.889, 1.726, 8.183], [9.477, 0.299, 14.291], [4.656, 7.613, 8.293], [10.38, 7.586, 9.654], [2.277, 6.055, 11.045], [7.639, 3.514, 9.561], [2.177, 0.62, 5.508], [10.296, 10.442, 8.79], [8.197, 7.006, 14.974], [4.122, 7.864, 16.533], [5.525, 10.152, 12.19], [8.821, 9.131, 5.43], [3.919, 3.954, 5.86], [5.776, 3.847, 7.908], [0.394, 7.495, 5.762], [2.238, 0.575, 7.116], [6.264, 9.827, 5.248], [6.072, 9.09, 11.147], [7.304, 8.705, 5.876], [4.8, 6.447, 16.883], [10.4, 6.018, 9.326], [2.655, 5.363, 12.421], [8.932, 10.282, 9.592], [6.129, 5.768, 9.685], [3.516, 5.966, 10.005], [2.815, 1.375, 11.204], [7.601, 5.665, 5.958], [6.919, 4.729, 8.712], [8.704, 9.888, 11.18], [9.565, 6.024, 17.951], [7.612, 5.646, 7.58], [1.625, 2.284, 11.87], [9.173, 5.46, 5.511], [10.126, 9.231, 11.714], [2.057, 3.175, 7.499], [10.387, 9.056, 5.918], [1.055, 9.814, 9.672], [5.102, 0.3, 5.904], [8.534, 4.12, 10.836], [5.566, 8.991, 8.254], [2.76, 10.423, 11.913], [0.69, 8.591, 10.654], [7.497, 8.483, 14.691], [7.103, 7.134, 5.421], [9.057, 5.442, 10.042], [1.957, 2.213, 5.085], [0.232, 2.725, 12.548], [1.336, 4.87, 5.602], [5.835, 9.699, 9.659], [10.168, 1.386, 13.316], [4.171, 2.105, 11.805], [1.091, 5.35, 10.199], [2.769, 1.583, 9.563], [7.621, 8.652, 11.252], [4.189, 3.62, 17.045], [6.224, 6.607, 17.562], [10.386, 8.654, 17.655], [1.28, 7.251, 22.42], [5.24, 2.197, 16.111], [8.737, 7.31, 20.265], [8.28, 5.885, 23.896], [10.03, 4.586, 23.525], [4.782, 2.002, 22.423], [4.782, 5.882, 23.892], [9.758, 5.342, 19.763], [10.477, 1.283, 17.905], [0.857, 3.149, 17.973], [7.206, 2.694, 15.465], [6.528, 9.834, 23.522], [6.533, 4.589, 23.523], [8.482, 9.543, 13.851], [6.614, 0.305, 19.786], [6.528, 8.362, 22.13], [2.977, 3.703, 15.159], [1.279, 2.0, 22.424], [5.467, 3.711, 18.543], [1.279, 8.691, 23.945], [8.278, 0.633, 23.9], [9.342, 5.409, 16.062], [10.309, 8.594, 19.572], [10.028, 9.836, 23.523], [3.031, 3.111, 22.139], [10.03, 3.112, 22.137], [8.277, 8.691, 23.942], [4.783, 3.442, 23.949], [1.349, 4.717, 19.299], [3.818, 10.317, 14.875], [4.56, 6.948, 20.287], [7.084, 1.2, 18.035], [4.776, 0.632, 23.895], [10.03, 8.362, 22.133], [3.03, 8.363, 22.133], [8.824, 10.037, 19.456], [8.279, 7.25, 22.418], [2.853, 6.004, 19.784], [1.049, 10.099, 19.923], [4.779, 7.25, 22.418], [3.031, 4.586, 23.525], [1.263, 7.174, 20.208], [1.281, 5.881, 23.893], [2.658, 7.299, 14.254], [7.363, 3.269, 18.834], [9.705, 3.151, 11.341], [1.341, 2.069, 20.29], [1.883, 5.237, 14.297], [0.248, 3.964, 16.362], [8.281, 3.443, 23.95], [7.794, 4.925, 19.83], [10.027, 5.833, 21.937], [7.165, 9.285, 16.078], [8.28, 1.999, 22.425], [4.805, 1.259, 20.151], [1.279, 3.44, 23.953], [3.022, 0.584, 21.938], [6.127, 8.032, 13.895], [3.03, 5.835, 21.939], [10.026, 0.584, 21.94], [2.88, 0.806, 19.563], [4.78, 8.69, 23.946], [6.527, 0.584, 21.939], [10.029, 1.225, 19.865], [3.261, 10.179, 18.053], [1.277, 0.631, 23.897], [6.532, 5.834, 21.935], [6.533, 3.113, 22.136], [3.028, 9.837, 23.523], [2.815, 2.49, 18.049], [8.058, 4.353, 14.689], [0.014, 10.11, 15.322], [0.504, 6.341, 15.348], [6.372, 1.991, 11.703], [6.518, 5.664, 13.709], [8.075, 1.864, 20.357], [3.61, 5.672, 17.858], [3.969, 1.92, 14.137], [8.063, 0.726, 11.764], [7.936, 3.769, 17.04], [6.623, 6.955, 19.551], [5.016, 5.269, 15.75], [1.654, 8.464, 15.981], [3.824, 8.932, 13.162], [6.085, 9.156, 18.965], [6.07, 2.602, 13.742], [9.696, 3.336, 19.192], [8.942, 10.291, 17.108], [5.042, 9.812, 16.85]]}, "structure_after_r2SCAN": {"cell_angstrom": [10.5, 10.5, 29.0], "elements": "O O O O O O O O O O Si O O Si O Si O Si Si Si O O Si O Si Si O O O O O O O O O Si Si Si Si O O O O Si Si Si Si O O O O O O Si O Si Si Si O Si Si O O O Si O O O O O O O Hf O O Hf O O O Hf Hf O Hf O Hf Hf Hf Hf O Hf O O Hf O O O Hf Hf Hf O O O O O O O O O O O O Hf Hf O Hf Hf O O O Hf O O Hf O O O O O Hf O O O O O O Hf O O Hf O O O O Hf O O O O Eu La O O Eu O O Eu O La Eu O O O Eu Eu", "tags": "00000010100110011001011100111000000101111111001101010010101110101011111111121122221111221121212211222221111222121122121111112121212212212211222211111111111111111111", "positions_angstrom": [[5.554, 1.892, 6.024], [6.562, 4.452, 5.516], [10.26, 9.547, 7.461], [0.335, 1.472, 8.58], [4.855, 10.169, 7.388], [3.696, 0.195, 5.048], [0.346, 4.071, 13.444], [0.95, 10.071, 5.134], [1.889, 7.66, 11.282], [6.982, 8.707, 7.489], [5.445, 3.518, 6.318], [7.392, 4.3, 11.926], [5.102, 7.716, 11.073], [2.313, 3.588, 5.951], [0.058, 5.784, 7.727], [4.851, 6.757, 9.723], [8.215, 1.298, 15.203], [0.138, 5.9, 6.112], [1.889, 1.726, 8.183], [9.246, 0.38, 14.26], [4.656, 7.613, 8.293], [10.366, 7.583, 9.656], [2.263, 6.033, 11.053], [7.636, 3.51, 9.547], [2.177, 0.62, 5.508], [10.296, 10.442, 8.79], [7.999, 7.054, 14.965], [3.787, 8.003, 16.459], [5.503, 10.185, 12.172], [8.821, 9.131, 5.43], [3.919, 3.954, 5.86], [5.776, 3.847, 7.908], [0.394, 7.495, 5.762], [2.238, 0.575, 7.116], [6.264, 9.827, 5.248], [6.049, 9.096, 11.154], [7.304, 8.705, 5.876], [4.499, 6.598, 16.822], [10.395, 6.018, 9.32], [2.582, 5.344, 12.45], [8.936, 10.287, 9.606], [6.126, 5.769, 9.679], [3.532, 5.941, 10.048], [2.761, 1.384, 11.199], [7.601, 5.665, 5.958], [6.919, 4.729, 8.712], [8.695, 9.875, 11.186], [9.27, 6.142, 17.923], [7.612, 5.646, 7.58], [1.597, 2.258, 11.988], [9.173, 5.46, 5.511], [10.111, 9.207, 11.726], [2.057, 3.175, 7.499], [10.387, 9.056, 5.918], [1.048, 9.805, 9.673], [5.102, 0.3, 5.904], [8.532, 4.115, 10.816], [5.566, 8.991, 8.254], [2.703, 10.408, 11.841], [0.681, 8.582, 10.654], [7.301, 8.521, 14.672], [7.103, 7.134, 5.421], [9.052, 5.438, 10.027], [1.957, 2.213, 5.085], [0.155, 2.746, 12.55], [1.336, 4.87, 5.602], [5.835, 9.696, 9.658], [10.054, 1.452, 13.356], [4.107, 2.127, 11.772], [1.088, 5.342, 10.182], [2.728, 1.613, 9.574], [7.6, 8.651, 11.248], [3.943, 3.766, 17.036], [5.938, 6.831, 17.452], [10.187, 8.777, 17.719], [1.007, 7.414, 22.397], [4.988, 2.338, 16.113], [8.5, 7.465, 20.255], [8.007, 6.048, 23.873], [9.757, 4.749, 23.502], [4.51, 2.165, 22.4], [4.51, 6.046, 23.869], [9.498, 5.505, 19.739], [10.226, 1.454, 17.91], [0.618, 3.304, 17.993], [6.963, 2.786, 15.492], [6.255, 9.998, 23.499], [6.26, 4.752, 23.5], [8.31, 9.566, 13.842], [6.353, 0.489, 19.78], [6.256, 8.525, 22.107], [2.711, 3.826, 15.219], [1.006, 2.163, 22.401], [5.244, 3.908, 18.513], [1.006, 8.854, 23.922], [8.005, 0.796, 23.876], [9.092, 5.484, 16.056], [10.052, 8.787, 19.628], [9.755, 10.0, 23.5], [2.758, 3.275, 22.116], [9.757, 3.275, 22.114], [8.004, 8.855, 23.919], [4.511, 3.605, 23.926], [1.082, 4.907, 19.288], [3.636, 10.439, 14.83], [4.264, 7.133, 20.282], [6.82, 1.368, 18.014], [4.504, 0.796, 23.872], [9.757, 8.525, 22.11], [2.757, 8.526, 22.11], [8.571, 10.21, 19.485], [8.007, 7.413, 22.395], [2.577, 6.179, 19.774], [0.79, 10.298, 19.936], [4.506, 7.414, 22.395], [2.758, 4.749, 23.502], [1.011, 7.356, 20.204], [1.008, 6.044, 23.87], [2.406, 7.312, 14.23], [7.12, 3.428, 18.825], [9.698, 3.119, 11.275], [1.072, 2.258, 20.282], [1.676, 5.328, 14.294], [-0.005, 4.056, 16.367], [8.008, 3.606, 23.926], [7.558, 5.064, 19.828], [9.754, 5.996, 21.914], [6.93, 9.345, 16.029], [8.007, 2.163, 22.402], [4.547, 1.44, 20.15], [1.006, 3.603, 23.929], [2.75, 0.747, 21.915], [5.952, 8.053, 13.852], [2.757, 5.998, 21.916], [9.753, 0.747, 21.916], [2.616, 0.986, 19.569], [4.507, 8.854, 23.923], [6.254, 0.748, 21.916], [9.768, 1.407, 19.854], [3.028, 10.336, 18.114], [1.004, 0.795, 23.874], [6.259, 5.997, 21.912], [6.26, 3.276, 22.112], [2.756, 10.001, 23.5], [2.573, 2.65, 18.064], [7.846, 4.414, 14.703], [-0.232, 10.214, 15.333], [0.262, 6.399, 15.334], [6.332, 2.005, 11.722], [6.349, 5.673, 13.638], [7.801, 2.032, 20.342], [3.349, 5.827, 17.847], [3.707, 2.057, 14.094], [8.079, 0.711, 11.802], [7.705, 3.889, 17.035], [6.354, 7.089, 19.495], [4.734, 5.397, 15.718], [1.321, 8.493, 15.923], [3.726, 8.943, 13.184], [5.88, 9.34, 18.956], [5.891, 2.765, 13.752], [9.449, 3.493, 19.196], [8.684, 10.396, 17.116], [4.797, 9.972, 16.823]]}, "run_times": ["melt and quench of 2 cells with the learned potential PET-MAD, 64 runs (164 atoms): 1,841 to 7,386 s each on 4 vCPUs (AMD EPYC, Intel Xeon).", "r²SCAN relaxation in VASP, 128 runs (164 atoms): 1,684 to 7,032 s each on 16 vCPUs (AMD EPYC, Intel Xeon).", "HSE06 single point in VASP, 4 runs (164 atoms): 1,469 to 5,395 s each on 16 vCPUs (AMD EPYC, Intel Xeon)."]}